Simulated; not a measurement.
{"step": "CH3C(O)2CHC(CH3)O* → acac* + O*", "abbreviations": {"acac": "acetylacetonate, C5H7O2"}, "face": "Mo(110)", "about": "Part of a network of reactions for the thermal atomic layer deposition of Mo on itself. The slab was cut from the crystal at rev-vdW-DF2's lattice (a = 3.149 Å), and is 6.7 Å thick, with its lowest 50% of atoms held. In rev-vdW-DF2's tests of this slab with Cl, CO and an adatom, a finer k-mesh than the energies' moved an energy of adsorption by up to 0.03 eV (1.5%), a wider cell (where the site was the same) by 0.02 eV (0.8%), and more held layers by 0.02 eV (0.9%), where the percentages are of those energies' mean size. ", "method": "Plane-wave PAW DFT in our DFT code. rev-vdW-DF2 made the structures and vibrations, from starts that learned potentials proposed, and r²SCAN+rVV10, optB88-vdW and RPBE are single points on those structures. optB88-vdW is close kin to rev-vdW-DF2, so their agreement shows little, and RPBE has no dispersion, so it binds large fragments too weakly. A star marks what is adsorbed. Each fragment is alone in its cell on a clean face, where a film that grows is crowded and rough. Energies are electronic, with no zero-point energy unless they say so. The slab is Mo64, with its lowest 32 atoms held, in a cell of 1.12 nm² by 25 Å, with a dipole correction. Its k-mesh is 2×2 shifted for structures and 3×3 for energies, which are extrapolated from a Gaussian smearing of 0.2 eV. Each energy had a search for lower electronic states. rev-vdW-DF2's also tested for a magnet, and the other methods have spin only where it found one. Wavenumbers are with the slab held still, so by the reduced mass the stretch of a bond to one of its atoms is too low, by up to about half where that atom is much the lighter. Reactants and products are each at their lowest found, and apart, from runs that aren't among those timed here. Atoms count as bonded within 1.22 times the sum of their covalent radii plus 0.1 Å, and hollows of different stacking aren't told apart.", "search": "The learned potential PET-MAD began 18 scans and 40 guesses with the bonds half made, and refined the lowest, which it also tried at 24 other places. Another learned potential climbed from 32 copies of the lowest tops. DFT tried 4 of the lowest paths, and a lower one may exist. Moves between sites and conformers are taken to be faster than the step. One calculator jumped between all these structures, which is the likely cause of any warning on its trajectory's energy.", "known_errors": ["Against 15 barriers of small molecules on Ru, Rh, Ir and NiAl, derived from measurements (three are those of functionals that match molecular beams, one of them RPBE), the mean absolute error was 0.41 eV (46% of the mean size) in rev-vdW-DF2, 0.50 (55%) in r²SCAN+rVV10, 0.35 (39%) in optB88-vdW and 0.16 (18%) in RPBE. On average rev-vdW-DF2 put the 7 from the gas 0.56 eV (77%) too low, the 5 splittings on the surface 0.29 eV (31%) too low and the 3 recombinations 0.28 eV (22%) too high. In rev-vdW-DF2, 29 differences between them of over 0.2 eV (0.87 on average) were 58% off, and 86% had the right sign. So rev-vdW-DF2 missed our pass mark (0.2 eV and 25%, with differences under 50% off and 85% right in sign). RPBE met it. Trends between faces are barely tested. No measured case had a halogen, a precursor or a large ligand, or was on Mo or a silicide.", "A random 162 steps were searched again on PET-MAD alone, about three times as hard and from another seed. In rev-vdW-DF2 its top was over 0.1 eV lower (about 14% of a typical barrier) in 24, and that much higher in 11. Only 10 of the lower ones were converged saddles that lead to the products, and those were at most 0.5 eV lower.", "As a test of the program alone, VASP made r²SCAN+rVV10 single points on the same structures for 1099 steps of smaller fragments without spin. Its barriers differed from our DFT code's by a mean 0.004 eV (0.6% of their mean size), and by at most 0.03."], "outcome": "The top is a saddle that was converged on DFT's forces, with a negative curvature along its mode. DFT relaxations from its two sides gave the structures before and after it. Those could stop at 0.05 eV/Å, so either may be a shelf and no true minimum.", "top_above_the_reactants_eV": {"rev-vdW-DF2": 0.04, "r²SCAN+rVV10": 0.06, "optB88-vdW": 0.02, "RPBE": 0.03, "range": "0.04 eV, of values near zero (0.04 eV without RPBE)"}, "reaction_energy_eV": {"rev-vdW-DF2": -1.33, "r²SCAN+rVV10": -1.3, "optB88-vdW": -1.38, "RPBE": -1.43, "range": "0.13 eV, 10% of their mean size (0.08 eV without RPBE)", "signs": "agree"}, "rates": {"about": "By transition-state theory, at kT/h over the highest in free energy of the top and the two sides, with no tunnelling, diffusion or count of equivalent paths. Where two fragments meet, a constant is per site, and is to be multiplied by both coverages. The adsorbate's atoms vibrate harmonically on a rigid slab, with imaginary modes and those under 50 cm⁻¹ raised to that, which understates the entropy of what is loosely bound.", "°C": [200, 300, 400], "forward": {"rev-vdW-DF2_zero_point_change_to_the_top_eV": -0.03, "rev-vdW-DF2_prefactor_over_the_top_at_300_°C_per_s": "7.8e+12", "log10_rate_constant_per_s": {"rev-vdW-DF2": [12.7, 12.8, 12.8], "r²SCAN+rVV10": [12.5, 12.6, 12.7], "optB88-vdW": [12.9, 12.9, 13.0], "RPBE": [12.8, 12.9, 12.9], "range": [0.4, 0.3, 0.3], "range_without_RPBE": [0.4, 0.3, 0.3]}}, "backward": {"rev-vdW-DF2_zero_point_change_to_the_top_eV": 0.0, "rev-vdW-DF2_prefactor_over_the_top_at_300_°C_per_s": "1.9e+12", "log10_rate_constant_per_s": {"rev-vdW-DF2": [-2.3, 0.3, 2.0], "r²SCAN+rVV10": [-2.2, 0.4, 2.1], "optB88-vdW": [-2.6, 0.0, 1.8], "RPBE": [-3.3, -0.6, 1.3], "range": [1.1, 1.0, 0.8], "range_without_RPBE": [0.4, 0.4, 0.3]}}}, "in_rev-vdW-DF2": {"apart": {"CH3C(O)2CHC(CH3)O*": "C to 2 Mo (×2); O to 2 Mo (×2); O to 3 Mo", "acac*": "C to 1 Mo (×2); O to 2 Mo (×2); C to 2 Mo", "O*": "O to 3 Mo"}, "along_the_path": {"before": {"eV_against_the_top_on_the_structures_mesh": -0.05, "parting_C9–O14_Å": 1.52, "bonded": "C to 2 Mo (×2); O to 2 Mo (×2); O to 3 Mo"}, "top": {"eV_against_the_top_on_the_structures_mesh": 0.0, "parting_C9–O14_Å": 1.75, "bonded": "C to 2 Mo (×2); O to 2 Mo (×2); O to 3 Mo"}, "after": {"eV_against_the_top_on_the_structures_mesh": -0.28, "parting_C9–O14_Å": 2.38, "bonded": "C to 2 Mo; O to 2 Mo (×2); C to 1 Mo; O to 3 Mo"}}, "at_the_top": {"bonds_to_the_slab_Å": {"C5–Mo(s)": [2.33, 2.52], "O6–Mo(s)": [2.1, 2.18], "C7–Mo(s)": [2.34, 2.61], "O14–Mo(s)": [2.06, 2.13, 2.14], "O15–Mo(s)": [2.19, 2.22]}, "own_bonds_Å": {"C1–C5": 1.52, "C5–O6": 1.42, "C5–C7": 1.52, "C7–C9": 1.48, "C9–C10": 1.49, "C9–O14": 1.75, "C9–O15": 1.35}, "bader_charge_e": -2.38, "bader_charges_e": {"C1": 0.03, "C5": 0.2, "O6": -1.07, "C7": -0.3, "C9": 0.75, "C10": 0.04, "O14": -1.05, "O15": -1.13}, "work_function_eV": {"clean": 4.84, "with_it": 4.06}, "d_band_centre_of_the_bonded_atoms_when_clean_eV": -0.21, "largest_move_of_a_slab_atom_Å": 0.23, "wavenumbers_cm-1": "318i 119 135 152 196 202 225 237 241 284 326 340 369 393 430 460 492 526 572 636 745 840 893 910 945 1000 1017 1077 1121 1133 1200 1283 1345 1356 1417 1418 1421 1426 2897 2899 2946 2983 3018 3022 3047", "structure_Å": "C1 0.00 0.00 3.22; H2 0.87 -0.65 3.08; H3 -0.55 -0.33 4.12; H4 0.36 1.02 3.37; C5 -0.90 -0.08 2.00; O6 -1.21 -1.43 1.69; C7 -2.21 0.72 2.04; H8 -2.96 0.20 2.67; C9 -2.01 2.14 2.39; C10 -2.39 2.72 3.72; H11 -3.42 2.43 3.98; H12 -2.30 3.81 3.70; H13 -1.71 2.31 4.48; O14 -3.17 2.91 1.31; O15 -0.89 2.63 1.80; Mo(s) 0.17 -1.35 0.12; Mo(s) -0.52 1.24 0.11; Mo(s) -2.64 -1.35 0.05; Mo(s) -3.46 1.16 0.12; Mo(s) -4.47 3.86 0.02; Mo(s) -1.65 3.83 0.13"}}, "run_times": ["a search for a fragment's poses with the learned potential PET-MAD (79 atoms): 512 s on 16 vCPUs (Intel Xeon).", "a search for a step's saddles with the learned potential PET-MAD (79 atoms): 529 s on 16 vCPUs (AMD EPYC).", "rev-vdW-DF2 search for a saddle and its ends in our DFT code, with the learned potential PET-MAD choosing the steps, 2 runs (79 atoms): 428 to 2,378 s each on 16 vCPUs (Intel Xeon).", "rev-vdW-DF2 relaxation of a slab in our DFT code (64 atoms): 29 s on 16 vCPUs (AMD EPYC).", "rev-vdW-DF2 single point on a slab in our DFT code, with a search for lower electronic states, 3 runs (64 to 79 atoms): 20 to 455 s each on 16 vCPUs (AMD EPYC, Intel Xeon).", "r²SCAN+rVV10 single point on a slab in our DFT code, with a search for lower electronic states, 2 runs (64 to 79 atoms): 166 to 745 s each on 16 vCPUs (AMD EPYC, Intel Xeon).", "optB88-vdW single point on a slab in our DFT code, with a search for lower electronic states, 2 runs (64 to 79 atoms): 41 to 187 s each on 16 vCPUs (AMD EPYC, Intel Xeon).", "RPBE single point on a slab in our DFT code, with a search for lower electronic states, 2 runs (64 to 79 atoms): 45 to 46 s each on 16 vCPUs (AMD EPYC).", "searches for saddles and their ends with a learned potential, and not DFT (79 atoms): 14 s on one shared H100.", "rev-vdW-DF2 force constants of an adsorbate by finite differences in our DFT code, 3 runs (79 atoms): 496 to 747 s each on 16 vCPUs (AMD EPYC, Intel Xeon)."]}